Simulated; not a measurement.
{"material": "amorphous Si₀.₈Ga₀.₂O₁.₃₈N₀.₃₅ on 4H-SiC", "family": "amorphous insulators on GaN and silicon carbide", "design": {"channel": "4H-SiC", "host": "Si", "guest": "Ga", "share": 0.2, "nitrogen": 0.2}, "what": "one periodic stack of amorphous Si₀.₈Ga₀.₂O₁.₃₈N₀.₃₅ and 4H-SiC(0001), with two interfaces", "formula": "Ga8C120H24N16O64Si152", "method": "Quenched from the melt with the learned potential PET-MAD, and partly relaxed in r²SCAN with the channel's inner planes held. The barriers use this stack's line-up, HSE06 edges for the channel, and dielectric-dependent PBE0 edges for the vibrating glass. The channel is two mirrored halves, whose backs are capped with hydrogen and face each other across a gap.", "check_against_measurements": {"summary": "Barriers for holes were compared with 18 photoemission values from three groups, mostly of simple oxides on GaN. A change of insulator within one group's values was 0.63 eV off, against 1.03 eV for predicting no change, but among the metal oxides alone it was hardly better than predicting no change. Barriers for electrons failed the same check (1.6 eV off, no better than no change), and oxynitrides, the interface's own dipole and the other properties are unchecked.", "properties": {"barrier for holes": {"bar": "missed, with an error in a change of 0.63 eV, where 0.5 was allowed and predicting no change gives 1.03", "least_change_taken_as_resolved": "0.65 eV"}}, "failed": {"barrier for electrons": "an error in a change of 1.63 eV, against a bar of 0.50 and 1.60 for predicting no change"}}, "known_limit": "Against 12 measured cases on GaN and SiC, ten of this method's conduction edges were within about 0.8 eV, as often high as low. MgO's was about 3 eV too low, and that of an oxide of Al and Ti 1.5 eV too high. So a change in the barrier for electrons between insulators was no better than predicting none.", "caveats": ["By our own rule, a cell is partly crystallised if its cations' strongest Bragg peak is over half a perfect crystal's. Glassy ones have 0.15 to 0.4 of it, and some lie between.", "The hybrid's gaps of these glasses can miss those of real films by about 2 eV either way. Silica's is 9.9 eV against a measured 8.9 (Afanas'ev and Stesmans, 2000), and MgO's barriers on GaN are 2.3 eV for holes and 0.1 for electrons, against a measured 1.2 and 2.8 (Supardan and colleagues, 2019)."], "against_photoemission": "This very pair wasn't compared. In the check's SiO₂ on 4H-SiC, the insulator's conduction edge over the channel's valence edge is 0.13 eV above one group's measured value, and the barrier for holes is 0.88 eV above one group's measured value. Nitrogen moves the valence edge, and this design may miss by another amount.", "quench_ps": 13.8, "partly_crystallised": false, "strongest_bragg_peak_of_the_cations": 0.277, "barriers_ev": {"electrons": 2.194, "holes": 1.46}, "r2scan_gap_at_one_k_point_ev": 0.698, "largest_force_left_ev_angstrom": 0.115, "structure_from_learned_potential": {"lattice_angstrom": [[9.228, 5.328, 0.0], [-9.228, 5.328, 0.0], [0.0, 0.0, 46.481]], "sites_fractional": [["Si", 0.0014, 0.5056, 0.5915], ["Si", 0.1642, 0.8337, 0.5915], ["Si", 0.0031, 0.0071, 0.5897], ["Si", 0.1668, 0.3352, 0.5818], ["Si", 0.3325, 0.6689, 0.5898], ["Si", 0.3343, 0.1673, 0.5883], ["Si", 0.4989, 0.4984, 0.587], ["Si", 0.6602, 0.8312, 0.5865], ["Si", 0.4956, 0.0038, 0.5904], ["Si", 0.66, 0.3299, 0.5924], ["Si", 0.8288, 0.6758, 0.5915], ["Si", 0.8311, 0.1614, 0.592], ["C", 0.1661, 0.6665, 0.5765], ["C", 0.3291, 0.9987, 0.5755], ["C", 0.1685, 0.1697, 0.5749], ["C", 0.3323, 0.5028, 0.575], ["C", 0.4948, 0.836, 0.5757], ["C", 0.5005, 0.3338, 0.5752], ["C", 0.6641, 0.6663, 0.5743], ["C", 0.832, 0.9994, 0.5764], ["C", 0.6688, 0.1682, 0.5775], ["C", 0.8307, 0.503, 0.5797], ["C", 0.9988, 0.8375, 0.5772], ["C", 0.9969, 0.3337, 0.5781], ["Si", 0.1669, 0.6672, 0.5358], ["Si", 0.3326, 0.9991, 0.5355], ["Si", 0.1672, 0.1664, 0.5342], ["Si", 0.3335, 0.501, 0.5341], ["Si", 0.4983, 0.8343, 0.5352], ["Si", 0.501, 0.3332, 0.5351], ["Si", 0.6672, 0.6665, 0.5346], ["Si", 0.8328, 0.9997, 0.5355], ["Si", 0.667, 0.1668, 0.5363], ["Si", 0.8325, 0.5008, 0.5369], ["Si", 0.9996, 0.8338, 0.5361], ["Si", 0.9984, 0.3335, 0.5353], ["C", 0.1667, 0.5, 0.522], ["C", 0.3333, 0.8333, 0.522], ["C", 0.1667, 1.0, 0.522], ["C", 0.3333, 0.3333, 0.522], ["C", 0.5, 0.6667, 0.522], ["C", 0.5, 0.1667, 0.522], ["C", 0.6667, 0.5, 0.522], ["C", 0.8333, 0.8333, 0.522], ["C", 0.6667, 1.0, 0.522], ["C", 0.8333, 0.3333, 0.522], ["C", 0.0, 0.6667, 0.522], ["C", 0.0, 0.1667, 0.522], ["Si", 0.1667, 0.5, 0.4812], ["Si", 0.3333, 0.8333, 0.4812], ["Si", 0.1667, 1.0, 0.4812], ["Si", 0.3333, 0.3333, 0.4812], ["Si", 0.5, 0.6667, 0.4812], ["Si", 0.5, 0.1667, 0.4812], ["Si", 0.6667, 0.5, 0.4812], ["Si", 0.8333, 0.8333, 0.4812], ["Si", 0.6667, 1.0, 0.4812], ["Si", 0.8333, 0.3333, 0.4812], ["Si", 0.0, 0.6667, 0.4812], ["Si", 0.0, 0.1667, 0.4812], ["C", 0.1667, 0.6667, 0.4677], ["C", 0.3333, 0.0, 0.4677], ["C", 0.1667, 0.1667, 0.4677], ["C", 0.3333, 0.5, 0.4677], ["C", 0.5, 0.8333, 0.4677], ["C", 0.5, 0.3333, 0.4677], ["C", 0.6667, 0.6667, 0.4677], ["C", 0.8333, 0.0, 0.4677], ["C", 0.6667, 0.1667, 0.4677], ["C", 0.8333, 0.5, 0.4677], ["C", 0.0, 0.8333, 0.4677], ["C", 0.0, 0.3333, 0.4677], ["Si", 0.1667, 0.6667, 0.4271], ["Si", 0.3333, 0.0, 0.4271], ["Si", 0.1667, 0.1667, 0.4271], ["Si", 0.3333, 0.5, 0.4271], ["Si", 0.5, 0.8333, 0.4271], ["Si", 0.5, 0.3333, 0.4271], ["Si", 0.6667, 0.6667, 0.4271], ["Si", 0.8333, 0.0, 0.4271], ["Si", 0.6667, 0.1667, 0.4271], ["Si", 0.8333, 0.5, 0.4271], ["Si", 0.0, 0.8333, 0.4271], ["Si", 0.0, 0.3333, 0.4271], ["C", 1.0, 0.5, 0.4136], ["C", 0.1667, 0.8333, 0.4136], ["C", 0.0, 0.0, 0.4136], ["C", 0.1667, 0.3333, 0.4136], ["C", 0.3333, 0.6667, 0.4136], ["C", 0.3333, 0.1667, 0.4136], ["C", 0.5, 0.5, 0.4136], ["C", 0.6667, 0.8333, 0.4136], ["C", 0.5, 1.0, 0.4136], ["C", 0.6667, 0.3333, 0.4136], ["C", 0.8333, 0.6667, 0.4136], ["C", 0.8333, 0.1667, 0.4136], ["Si", 1.0, 0.5, 0.3729], ["Si", 0.1667, 0.8333, 0.3729], ["Si", 0.0, 0.0, 0.3729], ["Si", 0.1667, 0.3333, 0.3729], ["Si", 0.3333, 0.6667, 0.3729], ["Si", 0.3333, 0.1667, 0.3729], ["Si", 0.5, 0.5, 0.3729], ["Si", 0.6667, 0.8333, 0.3729], ["Si", 0.5, 1.0, 0.3729], ["Si", 0.6667, 0.3333, 0.3729], ["Si", 0.8333, 0.6667, 0.3729], ["Si", 0.8333, 0.1667, 0.3729], ["C", 0.1667, 0.6667, 0.3593], ["C", 0.3333, 0.0, 0.3593], ["C", 0.1667, 0.1667, 0.3593], ["C", 0.3333, 0.5, 0.3593], ["C", 0.5, 0.8333, 0.3593], ["C", 0.5, 0.3333, 0.3593], ["C", 0.6667, 0.6667, 0.3593], ["C", 0.8333, 0.0, 0.3593], ["C", 0.6667, 0.1667, 0.3593], ["C", 0.8333, 0.5, 0.3593], ["C", 0.0, 0.8333, 0.3593], ["C", 0.0, 0.3333, 0.3593], ["H", 0.1667, 0.6667, 0.3363], ["H", 0.3333, 0.0, 0.3363], ["H", 0.1667, 0.1667, 0.3363], ["H", 0.3333, 0.5, 0.3363], ["H", 0.5, 0.8333, 0.3363], ["H", 0.5, 0.3333, 0.3363], ["H", 0.6667, 0.6667, 0.3363], ["H", 0.8333, 0.0, 0.3363], ["H", 0.6667, 0.1667, 0.3363], ["H", 0.8333, 0.5, 0.3363], ["H", 0.0, 0.8333, 0.3363], ["H", 0.0, 0.3333, 0.3363], ["Si", 0.0022, 0.5081, 0.0005], ["Si", 0.1678, 0.8383, 0.9997], ["Si", 0.0013, 0.0093, 0.9999], ["Si", 0.1698, 0.3441, 0.0016], ["Si", 0.3352, 0.6734, 0.0016], ["Si", 0.3389, 0.1765, 0.9984], ["Si", 0.505, 0.5062, 0.9994], ["Si", 0.6662, 0.84, 0.9993], ["Si", 0.5076, 0.0112, 0.9999], ["Si", 0.6734, 0.3386, 0.0014], ["Si", 0.839, 0.673, 0.0003], ["Si", 0.8389, 0.1715, 0.002], ["C", 0.1687, 0.6732, 0.0146], ["C", 0.3364, 0.0069, 0.0116], ["C", 0.1708, 0.1745, 0.0125], ["C", 0.3394, 0.507, 0.0141], ["C", 0.5017, 0.8406, 0.0131], ["C", 0.5045, 0.3393, 0.0129], ["C", 0.6704, 0.6737, 0.0122], ["C", 0.834, 0.0024, 0.0141], ["C", 0.6718, 0.1721, 0.0151], ["C", 0.8365, 0.5064, 0.0141], ["C", 0.0033, 0.8423, 0.0132], ["C", 0.0025, 0.3407, 0.0145], ["Si", 0.1667, 0.6677, 0.0546], ["Si", 0.3338, 0.0012, 0.0535], ["Si", 0.1676, 0.1678, 0.0539], ["Si", 0.3345, 0.501, 0.0545], ["Si", 0.5004, 0.8349, 0.0541], ["Si", 0.5004, 0.3342, 0.054], ["Si", 0.6673, 0.6679, 0.0537], ["Si", 0.8331, 0.9997, 0.0545], ["Si", 0.6675, 0.1673, 0.0549], ["Si", 0.8341, 0.5009, 0.0545], ["Si", 0.0005, 0.835, 0.054], ["Si", 0.0002, 0.3349, 0.0547], ["C", 0.1667, 0.5, 0.0676], ["C", 0.3333, 0.8333, 0.0676], ["C", 0.1667, 1.0, 0.0676], ["C", 0.3333, 0.3333, 0.0676], ["C", 0.5, 0.6667, 0.0676], ["C", 0.5, 0.1667, 0.0676], ["C", 0.6667, 0.5, 0.0676], ["C", 0.8333, 0.8333, 0.0676], ["C", 0.6667, 1.0, 0.0676], ["C", 0.8333, 0.3333, 0.0676], ["C", 0.0, 0.6667, 0.0676], ["C", 0.0, 0.1667, 0.0676], ["Si", 0.1667, 0.5, 0.1083], ["Si", 0.3333, 0.8333, 0.1083], ["Si", 0.1667, 1.0, 0.1083], ["Si", 0.3333, 0.3333, 0.1083], ["Si", 0.5, 0.6667, 0.1083], ["Si", 0.5, 0.1667, 0.1083], ["Si", 0.6667, 0.5, 0.1083], ["Si", 0.8333, 0.8333, 0.1083], ["Si", 0.6667, 1.0, 0.1083], ["Si", 0.8333, 0.3333, 0.1083], ["Si", 0.0, 0.6667, 0.1083], ["Si", 0.0, 0.1667, 0.1083], ["C", 0.1667, 0.6667, 0.1219], ["C", 0.3333, 0.0, 0.1219], ["C", 0.1667, 0.1667, 0.1219], ["C", 0.3333, 0.5, 0.1219], ["C", 0.5, 0.8333, 0.1219], ["C", 0.5, 0.3333, 0.1219], ["C", 0.6667, 0.6667, 0.1219], ["C", 0.8333, 0.0, 0.1219], ["C", 0.6667, 0.1667, 0.1219], ["C", 0.8333, 0.5, 0.1219], ["C", 0.0, 0.8333, 0.1219], ["C", 0.0, 0.3333, 0.1219], ["Si", 0.1667, 0.6667, 0.1625], ["Si", 0.3333, 0.0, 0.1625], ["Si", 0.1667, 0.1667, 0.1625], ["Si", 0.3333, 0.5, 0.1625], ["Si", 0.5, 0.8333, 0.1625], ["Si", 0.5, 0.3333, 0.1625], ["Si", 0.6667, 0.6667, 0.1625], ["Si", 0.8333, 0.0, 0.1625], ["Si", 0.6667, 0.1667, 0.1625], ["Si", 0.8333, 0.5, 0.1625], ["Si", 0.0, 0.8333, 0.1625], ["Si", 0.0, 0.3333, 0.1625], ["C", 1.0, 0.5, 0.1759], ["C", 0.1667, 0.8333, 0.1759], ["C", 0.0, 0.0, 0.1759], ["C", 0.1667, 0.3333, 0.1759], ["C", 0.3333, 0.6667, 0.1759], ["C", 0.3333, 0.1667, 0.1759], ["C", 0.5, 0.5, 0.1759], ["C", 0.6667, 0.8333, 0.1759], ["C", 0.5, 1.0, 0.1759], ["C", 0.6667, 0.3333, 0.1759], ["C", 0.8333, 0.6667, 0.1759], ["C", 0.8333, 0.1667, 0.1759], ["Si", 1.0, 0.5, 0.2167], ["Si", 0.1667, 0.8333, 0.2167], ["Si", 0.0, 0.0, 0.2167], ["Si", 0.1667, 0.3333, 0.2167], ["Si", 0.3333, 0.6667, 0.2167], ["Si", 0.3333, 0.1667, 0.2167], ["Si", 0.5, 0.5, 0.2167], ["Si", 0.6667, 0.8333, 0.2167], ["Si", 0.5, 1.0, 0.2167], ["Si", 0.6667, 0.3333, 0.2167], ["Si", 0.8333, 0.6667, 0.2167], ["Si", 0.8333, 0.1667, 0.2167], ["C", 0.1667, 0.6667, 0.2302], ["C", 0.3333, 0.0, 0.2302], ["C", 0.1667, 0.1667, 0.2302], ["C", 0.3333, 0.5, 0.2302], ["C", 0.5, 0.8333, 0.2302], ["C", 0.5, 0.3333, 0.2302], ["C", 0.6667, 0.6667, 0.2302], ["C", 0.8333, 0.0, 0.2302], ["C", 0.6667, 0.1667, 0.2302], ["C", 0.8333, 0.5, 0.2302], ["C", 0.0, 0.8333, 0.2302], ["C", 0.0, 0.3333, 0.2302], ["H", 0.1667, 0.6667, 0.2533], ["H", 0.3333, 0.0, 0.2533], ["H", 0.1667, 0.1667, 0.2533], ["H", 0.3333, 0.5, 0.2533], ["H", 0.5, 0.8333, 0.2533], ["H", 0.5, 0.3333, 0.2533], ["H", 0.6667, 0.6667, 0.2533], ["H", 0.8333, 0.0, 0.2533], ["H", 0.6667, 0.1667, 0.2533], ["H", 0.8333, 0.5, 0.2533], ["H", 0.0, 0.8333, 0.2533], ["H", 0.0, 0.3333, 0.2533], ["O", 0.8405, 0.6537, 0.8579], ["Si", 0.5008, 0.6569, 0.636], ["Si", 0.8049, 0.8702, 0.7947], ["Si", 0.8747, 0.8136, 0.8548], ["Si", 0.31, 0.098, 0.699], ["O", 0.4898, 0.0232, 0.625], ["O", 0.5185, 0.5942, 0.8572], ["O", 0.2007, 0.5068, 0.92], ["O", 0.5001, 0.2307, 0.9137], ["O", 0.2248, 0.7843, 0.8266], ["O", 0.3433, 0.1693, 0.6226], ["Si", 0.7933, 0.6974, 0.7138], ["O", 0.213, 0.0639, 0.916], ["O", 0.7521, 0.382, 0.88], ["Si", 0.2104, 0.6339, 0.8142], ["Ga", 0.9503, 0.0589, 0.8883], ["Si", 0.6343, 0.2366, 0.895], ["O", 0.622, 0.5628, 0.7171], ["O", 0.874, 0.0315, 0.7807], ["Si", 0.4243, 0.1373, 0.7635], ["O", 0.3452, 0.22, 0.7769], ["O", 0.5368, 0.9068, 0.914], ["O", 0.6308, 0.8053, 0.6208], ["N", 0.2196, 0.396, 0.8712], ["N", 0.1075, 0.6528, 0.6803], ["Si", 0.6833, 0.3793, 0.7901], ["O", 0.8478, 0.7048, 0.6801], ["O", 0.1631, 0.3708, 0.9668], ["O", 0.5487, 0.6779, 0.9195], ["O", 0.2125, 0.7415, 0.7267], ["N", 0.1531, 0.816, 0.6271], ["Si", 0.2258, 0.9132, 0.8058], ["N", 0.3753, 0.9831, 0.783], ["Si", 0.5905, 0.7666, 0.8463], ["N", 0.041, 0.2092, 0.9157], ["N", 0.7905, 0.7326, 0.7736], ["O", 0.3199, 0.6587, 0.9664], ["O", 0.5632, 0.0971, 0.8741], ["O", 0.1652, 0.4139, 0.7059], ["O", 0.7458, 0.8465, 0.865], ["Si", 0.6294, 0.846, 0.9295], ["O", 0.5106, 0.5081, 0.9642], ["Si", 0.5692, 0.6775, 0.7037], ["Ga", 0.1395, 0.8835, 0.8979], ["Si", 0.4672, 0.9268, 0.8834], ["N", 0.9409, 0.7018, 0.7294], ["O", 0.5021, 0.8402, 0.8589], ["N", 0.8356, 0.1668, 0.9648], ["O", 0.9955, 0.0337, 0.9648], ["Si", 0.931, 0.0828, 0.647], ["O", 0.3769, 0.0951, 0.7308], ["O", 0.6247, 0.3027, 0.6268], ["Si", 0.1728, 0.5203, 0.9534], ["Si", 0.9202, 0.4027, 0.7951], ["O", 0.3507, 0.656, 0.6257], ["O", 0.6133, 0.4626, 0.8044], ["O", 0.2314, 0.6414, 0.7801], ["Si", 0.0968, 0.6689, 0.6451], ["O", 0.5394, 0.0431, 0.965], ["O", 0.0158, 0.1877, 0.6734], ["O", 0.7614, 0.3125, 0.8102], ["O", 0.3013, 0.8779, 0.8875], ["Si", 0.0047, 0.6794, 0.9493], ["Si", 0.3553, 0.4848, 0.8467], ["Ga", 0.2325, 0.6028, 0.7028], ["Si", 0.3115, 0.3391, 0.789], ["O", 0.015, 0.1692, 0.7326], ["N", 0.4334, 0.1376, 0.6746], ["O", 0.4879, 0.5104, 0.6217], ["O", 0.8289, 0.9242, 0.6595], ["O", 0.8605, 0.6682, 0.9655], ["N", 0.0907, 0.8145, 0.7813], ["O", 0.7214, 0.2012, 0.9196], ["Si", 0.3518, 0.1981, 0.9284], ["O", 0.8659, 0.5154, 0.7784], ["O", 0.9359, 0.3061, 0.7704], ["O", 0.1601, 0.9314, 0.6981], ["O", 0.4069, 0.4974, 0.7754], ["O", 0.6879, 0.3248, 0.9665], ["O", 0.6649, 0.5186, 0.9167], ["Si", 0.1985, 0.3645, 0.9068], ["O", 0.5972, 0.2635, 0.7653], ["O", 0.7309, 0.814, 0.7148], ["N", 0.0227, 0.5316, 0.9628], ["N", 0.586, 0.6721, 0.6669], ["Ga", 0.2608, 0.8081, 0.7626], ["N", 0.6371, 0.7815, 0.8108], ["Si", 0.9892, 0.1875, 0.7659], ["O", 0.0285, 0.0536, 0.6235], ["Ga", 0.8255, 0.5675, 0.8933], ["O", 0.1339, 0.257, 0.7863], ["O", 0.6522, 0.8439, 0.9641], ["O", 0.0185, 0.5158, 0.627], ["Ga", 0.0913, 0.0672, 0.8379], ["O", 0.3254, 0.3529, 0.8248], ["Si", 0.7698, 0.7534, 0.6559], ["Si", 0.6915, 0.1845, 0.9532], ["O", 0.1469, 0.822, 0.9645], ["O", 0.9216, 0.8939, 0.822], ["O", 0.8495, 0.151, 0.627], ["Si", 0.9314, 0.7035, 0.7667], ["O", 0.3582, 0.3682, 0.9196], ["N", 0.0473, 0.4724, 0.8215], ["O", 0.4255, 0.6803, 0.7109], ["O", 0.3507, 0.1952, 0.9633], ["Ga", 0.059, 0.3483, 0.8471], ["Si", 0.095, 0.7642, 0.7064], ["Si", 0.1123, 0.2453, 0.7031], ["O", 0.8115, 0.6979, 0.626], ["Ga", 0.5931, 0.6098, 0.7877], ["O", 0.2391, 0.2052, 0.7018], ["Si", 0.472, 0.1569, 0.6411], ["Si", 0.9288, 0.1085, 0.9437], ["N", 0.0242, 0.9433, 0.8732], ["Si", 0.5353, 0.5269, 0.9299], ["O", 0.8076, 0.9694, 0.9211], ["O", 0.2325, 0.0421, 0.8252], ["O", 0.9757, 0.1504, 0.8496], ["O", 0.3257, 0.6013, 0.8301], ["N", 0.9988, 0.6993, 0.9137]]}, "structure_after_r2scan": {"lattice_angstrom": [[9.228, 5.328, 0.0], [-9.228, 5.328, 0.0], [0.0, 0.0, 46.481]], "sites_fractional": [["Si", 0.0006, 0.5016, 0.591], ["Si", 0.1623, 0.8287, 0.5918], ["Si", 0.0015, 0.003, 0.5894], ["Si", 0.1658, 0.3321, 0.5821], ["Si", 0.3319, 0.6659, 0.5897], ["Si", 0.3334, 0.1639, 0.5886], ["Si", 0.4979, 0.4954, 0.587], ["Si", 0.6594, 0.8281, 0.5867], ["Si", 0.4947, 0.0002, 0.5903], ["Si", 0.6584, 0.3258, 0.5926], ["Si", 0.8278, 0.6718, 0.5913], ["Si", 0.8299, 0.1572, 0.5921], ["C", 0.1655, 0.6635, 0.5763], ["C", 0.3279, 0.9955, 0.5756], ["C", 0.1677, 0.1668, 0.575], ["C", 0.3311, 0.4995, 0.5748], ["C", 0.4946, 0.8335, 0.5756], ["C", 0.4993, 0.3309, 0.5753], ["C", 0.6634, 0.6636, 0.5743], ["C", 0.8308, 0.9961, 0.5761], ["C", 0.6681, 0.1652, 0.5775], ["C", 0.8296, 0.4995, 0.5797], ["C", 0.998, 0.8342, 0.5771], ["C", 0.9955, 0.33, 0.5779], ["Si", 0.167, 0.667, 0.5359], ["Si", 0.3322, 0.9985, 0.5357], ["Si", 0.1675, 0.1661, 0.5343], ["Si", 0.3331, 0.5004, 0.5342], ["Si", 0.4981, 0.834, 0.5354], ["Si", 0.5009, 0.3328, 0.5353], ["Si", 0.6671, 0.666, 0.5348], ["Si", 0.8323, 0.9988, 0.5356], ["Si", 0.667, 0.1662, 0.5365], ["Si", 0.8322, 0.5001, 0.537], ["Si", 0.9994, 0.8333, 0.5362], ["Si", 0.9984, 0.3328, 0.5353], ["C", 0.1667, 0.5, 0.522], ["C", 0.3333, 0.8333, 0.522], ["C", 0.1667, 1.0, 0.522], ["C", 0.3333, 0.3333, 0.522], ["C", 0.5, 0.6667, 0.522], ["C", 0.5, 0.1667, 0.522], ["C", 0.6667, 0.5, 0.522], ["C", 0.8333, 0.8333, 0.522], ["C", 0.6667, 1.0, 0.522], ["C", 0.8333, 0.3333, 0.522], ["C", 0.0, 0.6667, 0.522], ["C", 0.0, 0.1667, 0.522], ["Si", 0.1667, 0.5, 0.4812], ["Si", 0.3333, 0.8333, 0.4812], ["Si", 0.1667, 1.0, 0.4812], ["Si", 0.3333, 0.3333, 0.4812], ["Si", 0.5, 0.6667, 0.4812], ["Si", 0.5, 0.1667, 0.4812], ["Si", 0.6667, 0.5, 0.4812], ["Si", 0.8333, 0.8333, 0.4812], ["Si", 0.6667, 1.0, 0.4812], ["Si", 0.8333, 0.3333, 0.4812], ["Si", 0.0, 0.6667, 0.4812], ["Si", 0.0, 0.1667, 0.4812], ["C", 0.1667, 0.6667, 0.4677], ["C", 0.3333, 0.0, 0.4677], ["C", 0.1667, 0.1667, 0.4677], ["C", 0.3333, 0.5, 0.4677], ["C", 0.5, 0.8333, 0.4677], ["C", 0.5, 0.3333, 0.4677], ["C", 0.6667, 0.6667, 0.4677], ["C", 0.8333, 0.0, 0.4677], ["C", 0.6667, 0.1667, 0.4677], ["C", 0.8333, 0.5, 0.4677], ["C", 0.0, 0.8333, 0.4677], ["C", 0.0, 0.3333, 0.4677], ["Si", 0.1667, 0.6667, 0.4271], ["Si", 0.3333, 0.0, 0.4271], ["Si", 0.1667, 0.1667, 0.4271], ["Si", 0.3333, 0.5, 0.4271], ["Si", 0.5, 0.8333, 0.4271], ["Si", 0.5, 0.3333, 0.4271], ["Si", 0.6667, 0.6667, 0.4271], ["Si", 0.8333, 0.0, 0.4271], ["Si", 0.6667, 0.1667, 0.4271], ["Si", 0.8333, 0.5, 0.4271], ["Si", 0.0, 0.8333, 0.4271], ["Si", 0.0, 0.3333, 0.4271], ["C", 1.0, 0.5, 0.4136], ["C", 0.1667, 0.8333, 0.4136], ["C", 0.0, 0.0, 0.4136], ["C", 0.1667, 0.3333, 0.4136], ["C", 0.3333, 0.6667, 0.4136], ["C", 0.3333, 0.1667, 0.4136], ["C", 0.5, 0.5, 0.4136], ["C", 0.6667, 0.8333, 0.4136], ["C", 0.5, 1.0, 0.4136], ["C", 0.6667, 0.3333, 0.4136], ["C", 0.8333, 0.6667, 0.4136], ["C", 0.8333, 0.1667, 0.4136], ["Si", 1.0, 0.5, 0.3729], ["Si", 0.1667, 0.8333, 0.3729], ["Si", 0.0, 0.0, 0.3729], ["Si", 0.1667, 0.3333, 0.3729], ["Si", 0.3333, 0.6667, 0.3729], ["Si", 0.3333, 0.1667, 0.3729], ["Si", 0.5, 0.5, 0.3729], ["Si", 0.6667, 0.8333, 0.3729], ["Si", 0.5, 1.0, 0.3729], ["Si", 0.6667, 0.3333, 0.3729], ["Si", 0.8333, 0.6667, 0.3729], ["Si", 0.8333, 0.1667, 0.3729], ["C", 0.1667, 0.6667, 0.3593], ["C", 0.3333, 0.0, 0.3593], ["C", 0.1667, 0.1667, 0.3593], ["C", 0.3333, 0.5, 0.3593], ["C", 0.5, 0.8333, 0.3593], ["C", 0.5, 0.3333, 0.3593], ["C", 0.6667, 0.6667, 0.3593], ["C", 0.8333, 0.0, 0.3593], ["C", 0.6667, 0.1667, 0.3593], ["C", 0.8333, 0.5, 0.3593], ["C", 0.0, 0.8333, 0.3593], ["C", 0.0, 0.3333, 0.3593], ["H", 0.1667, 0.6667, 0.3363], ["H", 0.3333, 0.0, 0.3363], ["H", 0.1667, 0.1667, 0.3363], ["H", 0.3333, 0.5, 0.3363], ["H", 0.5, 0.8333, 0.3363], ["H", 0.5, 0.3333, 0.3363], ["H", 0.6667, 0.6667, 0.3363], ["H", 0.8333, 0.0, 0.3363], ["H", 0.6667, 0.1667, 0.3363], ["H", 0.8333, 0.5, 0.3363], ["H", 0.0, 0.8333, 0.3363], ["H", 0.0, 0.3333, 0.3363], ["Si", 0.0013, 0.5028, 0.0005], ["Si", 0.1654, 0.8328, 0.9994], ["Si", 0.9992, 0.0038, 0.9999], ["Si", 0.1685, 0.3389, 0.0016], ["Si", 0.3333, 0.6682, 0.0012], ["Si", 0.3367, 0.1703, 0.9981], ["Si", 0.5029, 0.5006, 0.9995], ["Si", 0.6641, 0.834, 0.9992], ["Si", 0.5052, 0.0056, 0.9999], ["Si", 0.6719, 0.3335, 0.001], ["Si", 0.8372, 0.6678, 0.0002], ["Si", 0.8373, 0.1662, 0.0018], ["C", 0.1678, 0.6692, 0.0145], ["C", 0.3342, 0.0017, 0.0115], ["C", 0.1695, 0.1698, 0.0123], ["C", 0.3381, 0.5026, 0.014], ["C", 0.4999, 0.8357, 0.013], ["C", 0.5029, 0.3342, 0.0127], ["C", 0.6688, 0.6687, 0.0121], ["C", 0.832, 0.9975, 0.0141], ["C", 0.6703, 0.1677, 0.015], ["C", 0.8349, 0.5014, 0.0141], ["C", 0.0016, 0.8378, 0.0132], ["C", 0.0011, 0.3356, 0.0145], ["Si", 0.1667, 0.6672, 0.0544], ["Si", 0.3332, 0.0001, 0.0534], ["Si", 0.1674, 0.1671, 0.0537], ["Si", 0.3344, 0.5004, 0.0543], ["Si", 0.4999, 0.8339, 0.054], ["Si", 0.5002, 0.3332, 0.0538], ["Si", 0.6672, 0.6672, 0.0536], ["Si", 0.8326, 0.9988, 0.0543], ["Si", 0.6674, 0.1667, 0.0548], ["Si", 0.8338, 0.5, 0.0544], ["Si", 0.0002, 0.8343, 0.0539], ["Si", 0.9998, 0.3341, 0.0546], ["C", 0.1667, 0.5, 0.0676], ["C", 0.3333, 0.8333, 0.0676], ["C", 0.1667, 1.0, 0.0676], ["C", 0.3333, 0.3333, 0.0676], ["C", 0.5, 0.6667, 0.0676], ["C", 0.5, 0.1667, 0.0676], ["C", 0.6667, 0.5, 0.0676], ["C", 0.8333, 0.8333, 0.0676], ["C", 0.6667, 1.0, 0.0676], ["C", 0.8333, 0.3333, 0.0676], ["C", 0.0, 0.6667, 0.0676], ["C", 0.0, 0.1667, 0.0676], ["Si", 0.1667, 0.5, 0.1083], ["Si", 0.3333, 0.8333, 0.1083], ["Si", 0.1667, 1.0, 0.1083], ["Si", 0.3333, 0.3333, 0.1083], ["Si", 0.5, 0.6667, 0.1083], ["Si", 0.5, 0.1667, 0.1083], ["Si", 0.6667, 0.5, 0.1083], ["Si", 0.8333, 0.8333, 0.1083], ["Si", 0.6667, 1.0, 0.1083], ["Si", 0.8333, 0.3333, 0.1083], ["Si", 0.0, 0.6667, 0.1083], ["Si", 0.0, 0.1667, 0.1083], ["C", 0.1667, 0.6667, 0.1219], ["C", 0.3333, 0.0, 0.1219], ["C", 0.1667, 0.1667, 0.1219], ["C", 0.3333, 0.5, 0.1219], ["C", 0.5, 0.8333, 0.1219], ["C", 0.5, 0.3333, 0.1219], ["C", 0.6667, 0.6667, 0.1219], ["C", 0.8333, 0.0, 0.1219], ["C", 0.6667, 0.1667, 0.1219], ["C", 0.8333, 0.5, 0.1219], ["C", 0.0, 0.8333, 0.1219], ["C", 0.0, 0.3333, 0.1219], ["Si", 0.1667, 0.6667, 0.1625], ["Si", 0.3333, 0.0, 0.1625], ["Si", 0.1667, 0.1667, 0.1625], ["Si", 0.3333, 0.5, 0.1625], ["Si", 0.5, 0.8333, 0.1625], ["Si", 0.5, 0.3333, 0.1625], ["Si", 0.6667, 0.6667, 0.1625], ["Si", 0.8333, 0.0, 0.1625], ["Si", 0.6667, 0.1667, 0.1625], ["Si", 0.8333, 0.5, 0.1625], ["Si", 0.0, 0.8333, 0.1625], ["Si", 0.0, 0.3333, 0.1625], ["C", 1.0, 0.5, 0.1759], ["C", 0.1667, 0.8333, 0.1759], ["C", 0.0, 0.0, 0.1759], ["C", 0.1667, 0.3333, 0.1759], ["C", 0.3333, 0.6667, 0.1759], ["C", 0.3333, 0.1667, 0.1759], ["C", 0.5, 0.5, 0.1759], ["C", 0.6667, 0.8333, 0.1759], ["C", 0.5, 1.0, 0.1759], ["C", 0.6667, 0.3333, 0.1759], ["C", 0.8333, 0.6667, 0.1759], ["C", 0.8333, 0.1667, 0.1759], ["Si", 1.0, 0.5, 0.2167], ["Si", 0.1667, 0.8333, 0.2167], ["Si", 0.0, 0.0, 0.2167], ["Si", 0.1667, 0.3333, 0.2167], ["Si", 0.3333, 0.6667, 0.2167], ["Si", 0.3333, 0.1667, 0.2167], ["Si", 0.5, 0.5, 0.2167], ["Si", 0.6667, 0.8333, 0.2167], ["Si", 0.5, 1.0, 0.2167], ["Si", 0.6667, 0.3333, 0.2167], ["Si", 0.8333, 0.6667, 0.2167], ["Si", 0.8333, 0.1667, 0.2167], ["C", 0.1667, 0.6667, 0.2302], ["C", 0.3333, 0.0, 0.2302], ["C", 0.1667, 0.1667, 0.2302], ["C", 0.3333, 0.5, 0.2302], ["C", 0.5, 0.8333, 0.2302], ["C", 0.5, 0.3333, 0.2302], ["C", 0.6667, 0.6667, 0.2302], ["C", 0.8333, 0.0, 0.2302], ["C", 0.6667, 0.1667, 0.2302], ["C", 0.8333, 0.5, 0.2302], ["C", 0.0, 0.8333, 0.2302], ["C", 0.0, 0.3333, 0.2302], ["H", 0.1667, 0.6667, 0.2533], ["H", 0.3333, 0.0, 0.2533], ["H", 0.1667, 0.1667, 0.2533], ["H", 0.3333, 0.5, 0.2533], ["H", 0.5, 0.8333, 0.2533], ["H", 0.5, 0.3333, 0.2533], ["H", 0.6667, 0.6667, 0.2533], ["H", 0.8333, 0.0, 0.2533], ["H", 0.6667, 0.1667, 0.2533], ["H", 0.8333, 0.5, 0.2533], ["H", 0.0, 0.8333, 0.2533], ["H", 0.0, 0.3333, 0.2533], ["O", 0.8347, 0.6289, 0.8579], ["Si", 0.5004, 0.6538, 0.6361], ["Si", 0.7956, 0.8369, 0.7946], ["Si", 0.8657, 0.7879, 0.855], ["Si", 0.3043, 0.0753, 0.6989], ["O", 0.4871, 0.0162, 0.6248], ["O", 0.5088, 0.5637, 0.8572], ["O", 0.1964, 0.4932, 0.9197], ["O", 0.488, 0.2081, 0.9126], ["O", 0.2161, 0.7499, 0.8259], ["O", 0.3414, 0.163, 0.623], ["Si", 0.7867, 0.6697, 0.7133], ["O", 0.2032, 0.0454, 0.9157], ["O", 0.7398, 0.359, 0.8794], ["Si", 0.2015, 0.6005, 0.8132], ["Ga", 0.9568, 0.0416, 0.8888], ["Si", 0.6225, 0.213, 0.8942], ["O", 0.6152, 0.5346, 0.7149], ["O", 0.8646, 0.9969, 0.78], ["Si", 0.4136, 0.105, 0.7636], ["O", 0.332, 0.1838, 0.7776], ["O", 0.5295, 0.8874, 0.914], ["O", 0.6297, 0.8019, 0.621], ["N", 0.2113, 0.3725, 0.8714], ["N", 0.1054, 0.6323, 0.6798], ["Si", 0.6728, 0.3461, 0.7908], ["O", 0.845, 0.6889, 0.6796], ["O", 0.1609, 0.3633, 0.9668], ["O", 0.5476, 0.6627, 0.9195], ["O", 0.2071, 0.7166, 0.7263], ["N", 0.1493, 0.8057, 0.6273], ["Si", 0.2165, 0.8789, 0.8056], ["N", 0.3659, 0.9506, 0.7827], ["Si", 0.5811, 0.7369, 0.8465], ["N", 0.035, 0.1936, 0.9157], ["N", 0.781, 0.6975, 0.774], ["O", 0.3164, 0.6502, 0.966], ["O", 0.5541, 0.0724, 0.8735], ["O", 0.1581, 0.3896, 0.7085], ["O", 0.735, 0.8167, 0.8652], ["Si", 0.6256, 0.8308, 0.9294], ["O", 0.505, 0.4967, 0.9643], ["Si", 0.5642, 0.6538, 0.7036], ["Ga", 0.1322, 0.8621, 0.8974], ["Si", 0.4589, 0.9019, 0.8831], ["N", 0.9338, 0.6738, 0.7289], ["O", 0.4922, 0.8107, 0.8593], ["N", 0.8312, 0.1573, 0.9645], ["O", 0.9898, 0.0228, 0.9648], ["Si", 0.9276, 0.073, 0.6469], ["O", 0.3682, 0.0681, 0.7308], ["O", 0.6216, 0.2948, 0.6268], ["Si", 0.1698, 0.5113, 0.9529], ["Si", 0.9086, 0.3681, 0.7947], ["O", 0.3502, 0.6527, 0.6256], ["O", 0.6034, 0.4279, 0.806], ["O", 0.2255, 0.608, 0.7792], ["Si", 0.0974, 0.658, 0.6449], ["O", 0.5348, 0.0344, 0.9651], ["O", 0.0145, 0.1779, 0.6731], ["O", 0.7511, 0.2784, 0.8105], ["O", 0.2931, 0.8538, 0.8876], ["Si", 1.0, 0.6679, 0.9493], ["Si", 0.3457, 0.4549, 0.8466], ["Ga", 0.2262, 0.5776, 0.703], ["Si", 0.3005, 0.3052, 0.7891], ["O", 0.0038, 0.1373, 0.732], ["N", 0.4318, 0.1237, 0.6749], ["O", 0.4858, 0.5075, 0.6214], ["O", 0.83, 0.9143, 0.6598], ["O", 0.8573, 0.6597, 0.9655], ["N", 0.083, 0.779, 0.7808], ["O", 0.7107, 0.1823, 0.9193], ["Si", 0.3429, 0.1798, 0.928], ["O", 0.8534, 0.4797, 0.778], ["O", 0.921, 0.2687, 0.7701], ["O", 0.1564, 0.9074, 0.6976], ["O", 0.4, 0.4626, 0.7756], ["O", 0.6862, 0.3163, 0.9662], ["O", 0.6576, 0.497, 0.9172], ["Si", 0.1924, 0.3491, 0.907], ["O", 0.5855, 0.2323, 0.7658], ["O", 0.725, 0.7866, 0.7158], ["N", 0.0204, 0.5227, 0.9628], ["N", 0.5852, 0.6648, 0.6668], ["Ga", 0.2552, 0.7757, 0.7625], ["N", 0.6288, 0.7489, 0.8111], ["Si", 0.9777, 0.1536, 0.7654], ["O", 0.0259, 0.0472, 0.6232], ["Ga", 0.8172, 0.5443, 0.8935], ["O", 0.1228, 0.224, 0.7858], ["O", 0.6472, 0.8323, 0.9641], ["O", 0.0195, 0.5067, 0.6263], ["Ga", 0.0835, 0.0378, 0.837], ["O", 0.3092, 0.3182, 0.8252], ["Si", 0.7691, 0.7433, 0.6561], ["Si", 0.6866, 0.1739, 0.953], ["O", 0.1417, 0.8126, 0.9643], ["O", 0.9127, 0.8647, 0.822], ["O", 0.8462, 0.1417, 0.6271], ["Si", 0.9225, 0.671, 0.7664], ["O", 0.3519, 0.3519, 0.9198], ["N", 0.0385, 0.4406, 0.8204], ["O", 0.4184, 0.6513, 0.7113], ["O", 0.3455, 0.181, 0.9629], ["Ga", 0.0513, 0.3204, 0.8468], ["Si", 0.0903, 0.7406, 0.7063], ["Si", 0.1055, 0.2221, 0.7036], ["O", 0.8091, 0.6912, 0.6258], ["Ga", 0.5848, 0.575, 0.7888], ["O", 0.2303, 0.1798, 0.7018], ["Si", 0.4695, 0.1484, 0.6413], ["Si", 0.9213, 0.095, 0.9435], ["N", 0.0169, 0.9184, 0.8729], ["Si", 0.5303, 0.5106, 0.93], ["O", 0.8026, 0.9542, 0.9212], ["O", 0.2213, 0.0057, 0.8253], ["O", 0.9732, 0.1239, 0.8497], ["O", 0.3175, 0.5699, 0.8293], ["N", 0.9906, 0.68, 0.9137]]}, "definitions": "The barrier for holes is the channel's valence edge less the insulator's, and that for electrons is the insulator's conduction edge less the channel's. By our own rule, the glass's valence edge passes over one filled level for every 20 anions, which in oxides usually puts it 0.2 to 0.7 eV under the highest, and with nitrogen can put it further. Its conduction edge passes over up to as many empty levels that are spread over fewer than ten atoms.", "run_times": ["r²SCAN and HSE06 on the channel's crystal (8 atoms): 8 s on 16 vCPUs (Intel Xeon).", "melt, quench and vibrations of the glass with PET-MAD, 6 runs (120 atoms): 1,147 to 1,505 s each on 4 vCPUs (Intel Xeon).", "r²SCAN relaxation of the glass in the DFT code, 6 runs (120 atoms): 167 to 395 s each on 16 vCPUs (AMD EPYC).", "levels of the glass in the DFT code, once with HSE06 and twice with dielectric-dependent PBE0, 6 runs (120 atoms): 233 to 493 s each on 16 vCPUs (AMD EPYC, Intel Xeon).", "melt and quench of the insulator on the channel with PET-MAD, 10 runs (288 atoms): 742 to 2,166 s each on 16 vCPUs (AMD EPYC, Intel Xeon).", "r²SCAN relaxation of the stack in the DFT code, 10 runs (384 atoms): 125 to 421 s each on 16 vCPUs (AMD EPYC, Intel Xeon)."]}